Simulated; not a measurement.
{"formula": "Zn2FeAl3O8", "space_group": "R-3m", "property": "relaxed structure and formation energy", "method": {"name": "r²SCAN+U (U = 2.5 eV on Fe)", "program": "dft", "known_error": "On oxides and halides with a U in our tests, it missed measured formation enthalpies by 0.03 eV per atom and volumes by 1% on average. Its competing phases and elements may have used one too. Put on one zero, their energies agreed within 0.13 meV per atom in nine of ten, but about one magnetic run in fifty ended in another state."}, "notes": ["A learned potential took the relaxation's first steps, and DFT finished it. No distortion of lower symmetry was looked for, except any that an order of spins or orbitals brings, so the crystal may be unstable against one.", "The hull is built from a list of measured and predicted phases of these elements, in the same method. Most of those were relaxed by a learned potential and then loosely by DFT, which in a few left the potential's cell as it was.", "The energies of the metals with a U, and of O₂, F₂ and Cl₂, each have a shift that is fitted to measured formation enthalpies.", "A label such as O1 counts that element's sites, in the structure's order.", "The formation energy is relative to hcp Zn, Fe's fitted energy, fcc Al and O₂'s fitted energy.", "Our list of phases has no other structure of this formula, so none was compared.", "Its gap is called direct or indirect in the zone of the magnetic cell, which is twice as large as the crystal's primitive cell and folds its bands.", "In our tests on oxides, the gap in r²SCAN with a U missed measured ones by 0.5 eV on average, and was about as often too wide as too narrow.", "r²SCAN+U can choose the wrong magnetic order, or give one to a crystal that really has none."], "structure": {"cell": {"a": 5.745, "c": 14.334}, "sites": [["Zn", "6c", 0, 0, 0.3743], ["Fe", "3a", 0, 0, 0], ["Al", "9d", 0.5, 0, 0.5], ["O", "6c", 0, 0, 0.2364], ["O", "18h", 0.1516, 0.8484, 0.0927]], "relaxed_in": "r²SCAN+U (U = 2.5 eV on Fe)", "before_relaxation": {"source": "a calculated one, made by putting other elements into a structure from the Materials Project or the Crystallography Open Database and relaxing it with the learned potential PET-OMat", "space_group": "R-3m", "cell": {"a": 5.813, "c": 14.473}, "sites": [["Zn", "6c", 0, 0, 0.3749], ["Fe", "3a", 0, 0, 0], ["Al", "9d", 0.5, 0, 0.5], ["O", "6c", 0, 0, 0.2363], ["O", "18h", 0.1509, 0.8491, 0.0926]]}}, "values": {"formation_energy_eV_per_atom": -2.652, "energy_above_hull_meV_per_atom": 10, "band_gap_eV": 2.67, "gap_is_direct": false, "least_direct_gap_eV": 2.72, "density_g_per_cm3": 4.81, "volume_Å3_per_atom": 9.75, "magnetic_order": "antiferromagnetic", "kind_of_order_is_decided_in_this_method": true, "net_moment_μB_per_formula_unit": 0.0, "dimensions_of_bonding": 3, "is_polar": false, "nearest_neighbours_Å": {"Al–O": 1.91, "Zn–O": 1.95, "Fe–O": 2.01}, "neighbours": {"Zn": "4 O (3 at 1.95 and 1 at 1.98 Å) [ZnO₄ tetrahedron]", "Fe": "6 O at 2.01 Å [FeO₆ octahedron, angles 81 to 99°]", "Al": "6 O (4 at 1.91 and 2 at 1.94 Å) [AlO₆ octahedron, angles 83 to 97°]", "O1": "3 Al at 1.94 Å and 1 Zn at 1.98 Å", "O2": "2 Al at 1.91 Å, 1 Zn at 1.95 Å and 1 Fe at 2.01 Å"}, "shortest_distances_of_other_pairs_Å": {"Al–Al": 2.87, "Fe–Al": 2.91, "Zn–Fe": 3.37, "Zn–Al": 3.39, "Zn–Zn": 3.52}, "lowest_mixture_of_other_formulas": [{"formula": "ZnAl2O4", "space_group": "Fd-3m", "share_of_atoms": 0.75, "formation_energy_eV_per_atom": -2.981, "structure_is_from": "the Materials Project"}, {"formula": "ZnFe2O4", "space_group": "Fd-3m", "share_of_atoms": 0.25, "formation_energy_eV_per_atom": -1.705, "structure_is_from": "the Materials Project"}], "energy_above_that_mixture_meV_per_atom": 10}, "notes_on_the_results": {"notes": ["Through its 4 O, Zn shares corners with 3 Fe and 9 Al. Through its 6 O, Fe shares edges with 6 Al, and corners with 6 Zn. Through its 6 O, Al shares edges with 2 Fe and 4 Al, and corners with 6 Zn.", "Occupations of the d shells' natural orbitals, out of 1 for each spin, with U = 2.5 eV on Fe: Fe, majority 1.00 × 3, 0.99 × 2 and minority 0.28 × 2, 0.08, 0.07 × 2."]}, "run_times": {"relaxation_and_ground_state": ["r²SCAN+U single point, 8 runs: from 5 s (14 atoms, 4×4×4 k-mesh, spin-polarised) to 21 s (14 atoms, 400 k-points, spin-polarised) on 4 vCPUs, summing to 97 s.", "r²SCAN+U single point (28 atoms, 200 k-points, spin-polarised): 12 s on 16 vCPUs (AMD EPYC).", "r²SCAN+U relaxation (14 atoms, 4×4×4 k-mesh, spin-polarised, 5 steps): 8 s on 4 vCPUs (AMD EPYC 9R45).", "r²SCAN+U single point (14 atoms, 4×4×4 k-mesh, spin-polarised): 31 s on 4 vCPUs (Intel Xeon Platinum 8488C).", "r²SCAN+U single point with band energies, 2 runs (28 atoms, 200 k-points, spin-polarised): 29 s (bands at 23 k-points) and 50 s (bands at 39 k-points) on 4 vCPUs (Intel Xeon 6975P-C).", "Together these used 18 vCPU-minutes."]}}